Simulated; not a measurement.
{"formula": "Cr3Ir5", "space_group": "Cmmm", "property": "relaxed structure and formation energy", "method": {"name": "r²SCAN", "program": "dft", "known_error": "On magnetic metals in our tests, it missed measured formation enthalpies by 0.08 eV per atom and volumes by 2% on average. Its competing phases and elements may have used any of our builds. Put on one zero, their energies agreed within 0.13 meV per atom in nine of ten, but about one magnetic run in fifty ended in another state."}, "notes": ["A learned potential took the relaxation's first steps, and DFT finished it. No distortion of lower symmetry was looked for, except any that an order of spins or orbitals brings, so the crystal may be unstable against one.", "The values with spin–orbit coupling rest on a further run, with no atom moved and the spins started along c. All the others leave it out.", "The hull is built from a list of measured and predicted phases of these elements, in the same method. Most of those were relaxed by a learned potential and then loosely by DFT, which in a few left the potential's cell as it was.", "In our tests the cohesive energies of 22 transition metals missed by 0.4 eV per atom on average, and a compound carries its elements' errors in proportion.", "The states at the Fermi level are averaged over about 0.1 eV.", "A label such as Cr1 counts that element's sites, in the structure's order.", "The formation energy is relative to antiferromagnetic bcc Cr and fcc Ir.", "Our list of phases has no other structure of this formula, so none was compared.", "r²SCAN puts the magnetic metals Cr, Fe and Co too low in energy beside many of their compounds, so one that has been made can seem unstable, most of all where that element is among its competing phases. In our tests, the formation energies of CoSb, Co₂P, Zr₂Co, HfCo₂, FeGe, FeSi and Cr₃Si lay about 0.1 to 0.2 eV per atom above measured ones, but those of Pt's alloys with Cr or Fe (CrPt₃, FePt, FePt₃ and Fe₃Pt) lay about as far below.", "r²SCAN can give a metal moments that are too large, or that the real one lacks, and can choose the wrong order.", "r²SCAN's large moments on Cr made several metals' volumes over 5% too large in our tests."], "values": {"formation_energy_eV_per_atom": -0.249, "energy_above_hull_meV_per_atom": 0, "cohesive_energy_eV_per_atom": 6.01, "band_gap_eV": 0.0, "states_at_fermi_level_per_eV_per_atom": 0.65, "unenhanced_sommerfeld_coefficient_mJ_per_K2_per_mol_of_atoms": 1.52, "density_g_per_cm3": 16.9, "volume_Å3_per_atom": 13.72, "magnetic_order": "ferrimagnetic", "kind_of_order_is_decided_in_this_method": true, "net_moment_μB_per_formula_unit": 0.65, "formation_energy_with_spin_orbit_eV_per_atom": -0.253, "band_gap_with_spin_orbit_eV": 0.0, "states_at_fermi_level_with_spin_orbit_per_eV_per_atom": 0.65, "dimensions_of_bonding": 3, "is_polar": false, "nearest_neighbours_Å": {"Cr–Ir": 2.67, "Ir–Ir": 2.68}, "neighbours": {"Cr1": "8 Ir (4 at 2.67 and 4 at 2.68 Å) and 4 Cr at 2.72 Å [cuboctahedron]", "Cr2": "10 Ir (2 at 2.67, 6 at 2.68 and 2 at 2.69 Å) and 2 Cr at 2.72 Å [cuboctahedron]", "Ir1": "8 Ir (4 at 2.68 and 4 at 2.69 Å) and 4 Cr at 2.68 Å [cuboctahedron]", "Ir2": "6 Cr at 2.68 Å and 6 Ir (2 at 2.68 and 4 at 2.70 Å) [cuboctahedron]", "Ir3": "6 Cr (4 at 2.67 and 2 at 2.69 Å) and 6 Ir (2 at 2.69 and 4 at 2.70 Å) [cuboctahedron]"}, "lowest_mixture_of_other_formulas": [{"formula": "CrIr3", "space_group": "Pm-3m", "share_of_atoms": 0.5, "formation_energy_eV_per_atom": -0.249, "structure_is_from": "the Materials Project"}, {"formula": "CrIr", "space_group": "Pmma", "share_of_atoms": 0.5, "formation_energy_eV_per_atom": -0.249, "structure_is_by_analogy": true}], "energy_above_that_mixture_meV_per_atom": 0}, "structure": {"cell": {"a": 7.53, "b": 7.626, "c": 3.824}, "sites": [["Cr", "2a", 0, 0, 0], ["Cr", "4j", 0, 0.2538, 0.5], ["Ir", "2b", 0.5, 0, 0], ["Ir", "4e", 0.25, 0.25, 0], ["Ir", "4h", 0.2485, 0, 0.5]], "relaxed_in": "r²SCAN", "before_relaxation": {"source": "a calculated one from the Alexandria database", "space_group": "Cmmm", "cell": {"a": 7.535, "b": 7.64, "c": 3.818}, "sites": [["Cr", "2a", 0, 0, 0], ["Cr", "4j", 0, 0.2498, 0.5], ["Ir", "2b", 0.5, 0, 0], ["Ir", "4e", 0.25, 0.25, 0], ["Ir", "4h", 0.2435, 0, 0.5]]}}, "notes_on_the_results": {"notes": ["The relaxed crystal is itself among the listed phases, one from Alexandria."]}, "run_times": {"relaxation_and_ground_state": ["The learned potential PET-OMat, first guess at the structure, which DFT may not use (8 atoms): 9 s on 4 vCPUs (Intel Xeon).", "r²SCAN single point, 7 runs (8 atoms): from 9 s (90 k-points, spin-polarised) to 29 s (432 k-points, spin-polarised, light settings) on 4 vCPUs (AMD EPYC), summing to 2.0 min.", "r²SCAN single point, 12 runs (spin-polarised): from 11 s (16 atoms, 224 k-points, light settings) to 34 s (16 atoms, 216 k-points, light settings) on 16 vCPUs, summing to 3.4 min.", "r²SCAN relaxation, 4 runs (spin-polarised): from 10 s (8 atoms, 350 k-points, 6 steps) to 24 s (16 atoms, 200 k-points, 6 steps) on 16 vCPUs (AMD EPYC), summing to 62 s.", "r²SCAN single point (8 atoms, 432 k-points, spin-polarised, light settings): 47 s on 4 vCPUs (AMD EPYC).", "r²SCAN single point with band energies (8 atoms, 800 k-points, bands at 283 k-points, spin-polarised): 18 s on 16 vCPUs (AMD EPYC).", "r²SCAN single point with density of states (8 atoms, 216 k-points, 1,728-point k-mesh for the density of states, spin-polarised): 8 s on 16 vCPUs (AMD EPYC).", "r²SCAN+SOC single point with density of states (8 atoms, 216 k-points, 1,728-point k-mesh for the density of states): 32 s on 16 vCPUs (AMD EPYC).", "Together these used 98 vCPU-minutes."]}}